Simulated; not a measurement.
{"subject": "A step of wet etching: the Si–C bond of SiF₃–CH₂OH, attacked in water by HF₂⁻, with 3 further water molecules", "context": "The cluster is a free molecule that stands for one site of a low-k film, as made or after a plasma, with no lattice to hold it. The etchant is met in buffered and dilute HF. Clusters and etchants are crossed systematically, so this needn't be a workable etch, and one step's rate isn't a film's etch rate.", "cluster_smiles": "O[CH2:2][Si:1](F)(F)F", "etchant_smiles": "[F-:3].F", "numbered_atoms": "1 is the centre, 2 leaves it, and 3 or an atom like it attacks. Protons on N, O, S and halogens are free to move, so the names are of the starting forms.", "total_charge": -1, "method": {"search": "A learned potential (OrbMol-v2), with a correction for the solvent that we fitted to DFT, searched at random for the complexes, intermediates and saddles, with protons passing directly or by way of the other molecules. It kept only paths on which the named etchant breaks the named bond, though a water may bind the centre too, and which leave the cluster's other bonds whole. So an attack by another of the molecules, on another bond or on a capping group may be faster. Most of that search ran on a quicker network that we taught to copy the potential, which then refined the lowest. All structures are closed shells, so no path by way of radicals, or of the solid's own electrons and holes, was searched.", "structures_and_vibrations": "B3LYP-D4 in PySCF, in a C-PCM continuum of water with SMD's radii (but at least 2 Å for metals), then converged the lowest candidates, followed each saddle downhill to both its ends by relaxations in short steps, and gave the vibrations, by differences of its forces. Its basis is def2-SVP on H to F, and def2-TZVP on heavier atoms without the main groups' f functions, with diffuse functions on N, chalcogens and halogens. Every structure, vibration and energy here is from DFT or beyond. ", "energies": "Final energies are single points by PySCF, in the def2-TZVPD basis with density fitting, in SMD's continuum of water at 25 °C, with SMD18's radii for Br and I and at least 2 Å for each metal. Elements past Kr have def2's scalar-relativistic core potentials, and there is no other relativity, no spin–orbit coupling and no counterpoise correction. The second continuum is C-PCM, with 1.2 times the van der Waals radii (1.32 Å for H, and at least 2.4 Å for metals) and no surface tensions. The values in a vacuum are on the same structures. There most ions with two or more negative charges don't bind their last electrons, which only the basis holds in. CCSD(T) is a composite estimate of its basis limit in a vacuum, with ωB97M-V's solvation energy added: Hartree–Fock in quadruple zeta, MP2's correlation extrapolated from triple and quadruple zeta (both by PySCF), and Psi4's DLPNO-CCSD(T) less its local MP2 in triple zeta, with its normal cut-offs, but for a tight one on pairs and looser ones on triples. The bases are jun-cc-pV(n+d)Z for H, B to F and Al to Cl, cc-pwCVnZ for the d block, and aug-cc-pwCVnZ less its highest diffuse shell for the heavier p block, with core potentials from Cu on. The d block's outer cores and the heavier p block's d shells are correlated, and other cores are frozen. On 14 small reactions of ours, the local approximation was 0.014 eV (0.6% of their mean size) from canonical CCSD(T) on average, and at most 0.04 eV (3%), and bound every complex a little too weakly.", "charges_and_bond_orders": "Charges, Wiberg's bond orders (both in intrinsic atomic orbitals) and frontier levels are ωB97M-V's in SMD. Atoms are numbered by their lines in that point's own structure, and angles are in degrees.", "free_energies": "A free energy adds to each method's energy the zero-point and thermal terms of a rigid rotor and harmonic oscillator, with Grimme's free-rotor entropy for soft modes, at 1 mol/L. Each state is the lowest arrangement that was found for it, with no symmetry number or entropy of conformers, so values are for one bond. Changes of conformer and of hydrogen bonds, the moves of protons away from an intermediate's centre or within the reactants' and products' complexes, and a metal's uptake of water are all taken to be fast.", "barriers_and_rates": "The barrier is the largest rise in free energy along the path, from the separate reactants, their complex, or any intermediate that is reached before that rise's top. B3LYP-D4, with estimated thermal terms, judges which minima off the path are so reached. But where such a minimum seemed deep enough to raise the barrier, and its way in lay within about 30 kJ/mol of that top, ωB97M-V at 25 °C settles it for all methods. Every method's barrier is along the path that is lowest by ωB97M-V, which needn't be its own lowest. Rates are Eyring's, with no tunnelling or recrossing. The continuum is that of pure water at 25 °C at every temperature, which is a rough stand-in for a hot or concentrated bath, and its own entropy is counted in the energy. Bringing molecules together costs a gas's entropy here, so a barrier from the separate reactants probably grows too fast with temperature, by roughly 15 kJ/mol in 100 K, and these rates give no reliable activation energy."}, "known_errors": "These calculations missed their check against measurements, in every method. On 31 measured rates of molecules in water, ωB97M-V's barriers are 13 kJ/mol (17%) off on average, which is over a hundredfold in rate. It orders 49 of 53 clearly different pairs of molecules' rates rightly, but its differences are about as far off as the measured ones are large. Against 19 etch rates of Si, Ge and their compounds, each taken as one site's barrier, it's 27 kJ/mol (30%) off, and orders only 16 of 21 clear pairs rightly, so it doesn't predict selectivities. Its 22 activation energies are 30 kJ/mol (51%) too low on average. No molecule tested an oxidation, fluoride's attack on Si, or any bond of Si or Ge but Si–O, and nothing tested HfO₂, ZrO₂, a low-k film or any III–V compound but AlN. In our own tests, three new searches in place of the one, with an earlier and less thorough way of following them up, moved 102 barriers by 4 kJ/mol (6%) on average, 13 of them by over 10, and by at most 26. Converging and vibrating the structures again in a triple-zeta basis on every atom moved 21 smaller cases' barriers by 1.2 kJ/mol (1.4%) on average, and by at most 4. The forces leave out the grid's response. Adding it, on a finer grid, moved 34 structures' free energies by 0.3 kJ/mol on average (0.4% of a typical barrier), and by at most 3.", "separate_reactants": {"about": "The zero of every level is the cluster alone at 1 mol/L, and the etchant together with its waters at 1 mol/L, each in the continuum. The etchant's waters are arranged as in a further search, for forms with fewer hydrogen bonds, whose softer vibrations lower the free energy. ", "cluster": {"centre": "Si3", "centre's_charge": 2.05, "centre's_neighbours": [{"atoms": "Si3–C2", "group": "CH₂(O), which leaves", "length_ang": 1.845, "bond_order": 0.8, "charge": -0.49}, {"atoms": "Si3–F4", "group": "F", "length_ang": 1.594, "bond_order": 0.66, "charge": -0.57, "hydrogen_bonds_accepted": 0, "angle_from_the_leaving_atom": 113}, {"atoms": "Si3–F5", "group": "F", "length_ang": 1.594, "bond_order": 0.66, "charge": -0.57, "hydrogen_bonds_accepted": 0, "angle_from_the_leaving_atom": 113}, {"atoms": "Si3–F6", "group": "F", "length_ang": 1.593, "bond_order": 0.66, "charge": -0.57, "hydrogen_bonds_accepted": 0, "angle_from_the_leaving_atom": 111}], "highest_filled_eV": -10.919, "lowest_empty_eV": 0.806}, "etchant_with_its_waters": {"molecules": "HF₂⁻ + 3 H₂O", "highest_filled_eV": -11.33, "imaginary_modes_counted_as_real_per_cm": ["52i"]}}, "mechanism": "associative: the centre takes a new group, and the bond breaks afterwards", "lowest_path_found": [{"point": "the reactants' complex", "molecules": "SiCH₃OF₃ + HF₂⁻ + 3 H₂O", "free_energy_at_25_C_kJ_per_mol": {"ωB97M-V": 35.9, "PBE0-D3(BJ)": 32.0, "r²SCAN-D4": 26.0, "LC-ωPBE-D3(BJ)": 39.3, "CCSD(T)": 42.8, "ωB97M-V in C-PCM": 30.3}, "energy_without_thermal_terms_by_ωB97M-V_kJ_per_mol": -32.0, "centre": "Si3", "centre's_charge": 1.98, "centre's_neighbours": [{"atoms": "Si3–C2", "group": "CH₂(O), which leaves", "length_ang": 1.86, "bond_order": 0.82, "charge": -0.49}, {"atoms": "Si3–F4", "group": "F", "length_ang": 1.598, "bond_order": 0.65, "charge": -0.57, "hydrogen_bonds_accepted": 0, "angle_from_the_leaving_atom": 111}, {"atoms": "Si3–F5", "group": "F", "length_ang": 1.598, "bond_order": 0.65, "charge": -0.57, "hydrogen_bonds_accepted": 0, "angle_from_the_leaving_atom": 113}, {"atoms": "Si3–F6", "group": "F", "length_ang": 1.593, "bond_order": 0.66, "charge": -0.57, "hydrogen_bonds_accepted": 0, "angle_from_the_leaving_atom": 115}]}, {"point": "held point 1", "what": "No lower saddle was found for this part, in which Si3–F7 forms. In its place this is the structure relaxed with Si3–F7 held apart, from which DFT falls to the bonded side when it's let go.", "force_left_on_that_bond_eV_per_ang": 0.05, "free_energy_at_25_C_kJ_per_mol": {"ωB97M-V": 32.1, "PBE0-D3(BJ)": 30.2, "r²SCAN-D4": 24.7, "LC-ωPBE-D3(BJ)": 35.3, "CCSD(T)": 36.8, "ωB97M-V in C-PCM": 30.9}, "energy_without_thermal_terms_by_ωB97M-V_kJ_per_mol": -32.0, "note": "By ωB97M-V, with the thermal terms, it lies under a neighbouring minimum, and so is no barrier from that side.", "centre": "Si3", "centre's_charge": 1.98, "centre's_neighbours": [{"atoms": "Si3–C2", "group": "CH₂(O), which leaves", "length_ang": 1.853, "bond_order": 0.82, "charge": -0.48}, {"atoms": "Si3–F4", "group": "F", "length_ang": 1.596, "bond_order": 0.65, "charge": -0.57, "hydrogen_bonds_accepted": 0, "angle_from_the_leaving_atom": 114}, {"atoms": "Si3–F5", "group": "F", "length_ang": 1.597, "bond_order": 0.66, "charge": -0.57, "hydrogen_bonds_accepted": 0, "angle_from_the_leaving_atom": 115}, {"atoms": "Si3–F6", "group": "F", "length_ang": 1.601, "bond_order": 0.65, "charge": -0.57, "hydrogen_bonds_accepted": 0, "angle_from_the_leaving_atom": 110}, {"atoms": "Si3–F7", "group": "F", "length_ang": 3.278, "bond_order": 0, "charge": -0.63, "hydrogen_bonds_accepted": 3, "angle_from_the_leaving_atom": 77}], "other_imaginary_modes_counted_as_real_per_cm": ["28i"]}, {"point": "intermediate 1", "what": "an adduct", "molecules": "SiCH₃OF₄⁻ + HF + 3 H₂O", "free_energy_at_25_C_kJ_per_mol": {"ωB97M-V": -12.1, "PBE0-D3(BJ)": -11.4, "r²SCAN-D4": -22.3, "LC-ωPBE-D3(BJ)": -5.5, "CCSD(T)": -4.7, "ωB97M-V in C-PCM": -15.4}, "energy_without_thermal_terms_by_ωB97M-V_kJ_per_mol": -95.9, "centre": "Si3", "centre's_charge": 1.94, "centre's_neighbours": [{"atoms": "Si3–C2", "group": "CH₂(O), which leaves", "length_ang": 1.887, "bond_order": 0.75, "charge": -0.49}, {"atoms": "Si3–F4", "group": "F", "length_ang": 1.639, "bond_order": 0.6, "charge": -0.6, "hydrogen_bonds_accepted": 0, "angle_from_the_leaving_atom": 123}, {"atoms": "Si3–F5", "group": "F", "length_ang": 1.698, "bond_order": 0.51, "charge": -0.65, "hydrogen_bonds_accepted": 0, "angle_from_the_leaving_atom": 90}, {"atoms": "Si3–F6", "group": "F", "length_ang": 1.646, "bond_order": 0.59, "charge": -0.59, "hydrogen_bonds_accepted": 1, "angle_from_the_leaving_atom": 122}, {"atoms": "Si3–F7", "group": "F", "length_ang": 1.737, "bond_order": 0.47, "charge": -0.62, "hydrogen_bonds_accepted": 1, "angle_from_the_leaving_atom": 92}]}, {"point": "saddle 1", "what": "Between the two ends of its descents, Si3–F7 forms and H15 moves from F7 to O10.", "unstable_mode_per_cm": "134i", "that_mode_mostly_changes": ["Si3–F7", "O10–H15", "F7–H15"], "free_energy_at_25_C_kJ_per_mol": {"ωB97M-V": 10.5, "PBE0-D3(BJ)": 17.2, "r²SCAN-D4": 0.4, "LC-ωPBE-D3(BJ)": 20.0, "CCSD(T)": 22.6, "ωB97M-V in C-PCM": 7.5}, "energy_without_thermal_terms_by_ωB97M-V_kJ_per_mol": -72.6, "centre": "Si3", "centre's_charge": 1.91, "centre's_neighbours": [{"atoms": "Si3–C2", "group": "CH₂(O), which leaves", "length_ang": 1.914, "bond_order": 0.72, "charge": -0.47}, {"atoms": "Si3–F4", "group": "F", "length_ang": 1.665, "bond_order": 0.57, "charge": -0.62, "hydrogen_bonds_accepted": 0, "angle_from_the_leaving_atom": 161}, {"atoms": "Si3–F5", "group": "F", "length_ang": 1.691, "bond_order": 0.52, "charge": -0.64, "hydrogen_bonds_accepted": 0, "angle_from_the_leaving_atom": 90}, {"atoms": "Si3–F6", "group": "F", "length_ang": 1.743, "bond_order": 0.46, "charge": -0.61, "hydrogen_bonds_accepted": 1, "angle_from_the_leaving_atom": 91}, {"atoms": "Si3–F7", "group": "FH", "length_ang": 2.361, "bond_order": 0.15, "charge": -0.57, "hydrogen_bonds_accepted": 0, "angle_from_the_leaving_atom": 83}, {"atoms": "Si3–F8", "group": "F", "length_ang": 1.659, "bond_order": 0.55, "charge": -0.63, "hydrogen_bonds_accepted": 0, "angle_from_the_leaving_atom": 102}], "other_changing_bonds": [{"atoms": "F7–H15", "length_ang": 1.096, "bond_order": 0.45}, {"atoms": "O10–H15", "length_ang": 1.263, "bond_order": 0.37}]}, {"point": "intermediate 2", "what": "an adduct", "molecules": "SiCH₃OF₅²⁻ + H₃O⁺ + 2 H₂O", "free_energy_at_25_C_kJ_per_mol": {"ωB97M-V": 0.7, "PBE0-D3(BJ)": 9.7, "r²SCAN-D4": -10.9, "LC-ωPBE-D3(BJ)": 9.5, "CCSD(T)": 14.7, "ωB97M-V in C-PCM": 5.6}, "energy_without_thermal_terms_by_ωB97M-V_kJ_per_mol": -94.5, "centre": "Si3", "centre's_charge": 1.9, "centre's_neighbours": [{"atoms": "Si3–C2", "group": "CH₂(O), which leaves", "length_ang": 1.943, "bond_order": 0.66, "charge": -0.48}, {"atoms": "Si3–F4", "group": "F", "length_ang": 1.716, "bond_order": 0.48, "charge": -0.66, "hydrogen_bonds_accepted": 0, "angle_from_the_leaving_atom": 90}, {"atoms": "Si3–F5", "group": "F", "length_ang": 1.724, "bond_order": 0.48, "charge": -0.67, "hydrogen_bonds_accepted": 0, "angle_from_the_leaving_atom": 92}, {"atoms": "Si3–F6", "group": "F", "length_ang": 1.71, "bond_order": 0.52, "charge": -0.65, "hydrogen_bonds_accepted": 0, "angle_from_the_leaving_atom": 179}, {"atoms": "Si3–F7", "group": "F", "length_ang": 1.766, "bond_order": 0.44, "charge": -0.63, "hydrogen_bonds_accepted": 1, "angle_from_the_leaving_atom": 92}, {"atoms": "Si3–F8", "group": "F", "length_ang": 1.776, "bond_order": 0.43, "charge": -0.62, "hydrogen_bonds_accepted": 1, "angle_from_the_leaving_atom": 92}]}, {"point": "saddle 2", "what": "Between the two ends of its descents, Si3–C2 breaks and H19 moves from O10 to C2.", "unstable_mode_per_cm": "1382i", "that_mode_mostly_changes": ["O10–H19", "C2–H19"], "free_energy_at_25_C_kJ_per_mol": {"ωB97M-V": 92.9, "PBE0-D3(BJ)": 101.0, "r²SCAN-D4": 72.4, "LC-ωPBE-D3(BJ)": 106.0, "CCSD(T)": 108.1, "ωB97M-V in C-PCM": 91.4}, "energy_without_thermal_terms_by_ωB97M-V_kJ_per_mol": 8.0, "centre": "Si3", "centre's_charge": 1.97, "centre's_neighbours": [{"atoms": "Si3–C2", "group": "CH₂(O), which leaves", "length_ang": 2.268, "bond_order": 0.34, "charge": -0.49}, {"atoms": "Si3–F4", "group": "F", "length_ang": 1.686, "bond_order": 0.52, "charge": -0.64, "hydrogen_bonds_accepted": 0, "angle_from_the_leaving_atom": 93}, {"atoms": "Si3–F5", "group": "F", "length_ang": 1.68, "bond_order": 0.54, "charge": -0.64, "hydrogen_bonds_accepted": 0, "angle_from_the_leaving_atom": 173}, {"atoms": "Si3–F6", "group": "F", "length_ang": 1.713, "bond_order": 0.49, "charge": -0.62, "hydrogen_bonds_accepted": 1, "angle_from_the_leaving_atom": 90}, {"atoms": "Si3–F7", "group": "F", "length_ang": 1.698, "bond_order": 0.5, "charge": -0.63, "hydrogen_bonds_accepted": 0, "angle_from_the_leaving_atom": 81}, {"atoms": "Si3–F8", "group": "F", "length_ang": 1.689, "bond_order": 0.52, "charge": -0.64, "hydrogen_bonds_accepted": 0, "angle_from_the_leaving_atom": 86}], "other_changing_bonds": [{"atoms": "C2–H19", "length_ang": 1.439, "bond_order": 0.37}, {"atoms": "O10–H19", "length_ang": 1.225, "bond_order": 0.42}]}, {"point": "the products' complex", "molecules": "SiHOF₄⁻ + CH₄O + HF + 2 H₂O", "free_energy_at_25_C_kJ_per_mol": {"ωB97M-V": -117.8, "PBE0-D3(BJ)": -112.0, "r²SCAN-D4": -129.3, "LC-ωPBE-D3(BJ)": -108.4, "CCSD(T)": -117.4, "ωB97M-V in C-PCM": -128.4}, "energy_without_thermal_terms_by_ωB97M-V_kJ_per_mol": -197.6, "centre": "Si3", "centre's_charge": 2.05, "centre's_neighbours": [{"atoms": "Si3–C2", "group": "CH₃(O), which leaves", "length_ang": 4.666, "bond_order": 0, "charge": -0.21}, {"atoms": "Si3–F4", "group": "F", "length_ang": 1.685, "bond_order": 0.52, "charge": -0.65, "hydrogen_bonds_accepted": 0}, {"atoms": "Si3–F5", "group": "F", "length_ang": 1.638, "bond_order": 0.59, "charge": -0.61, "hydrogen_bonds_accepted": 0}, {"atoms": "Si3–F6", "group": "F", "length_ang": 1.637, "bond_order": 0.59, "charge": -0.61, "hydrogen_bonds_accepted": 0}, {"atoms": "Si3–F7", "group": "F", "length_ang": 1.719, "bond_order": 0.49, "charge": -0.62, "hydrogen_bonds_accepted": 1}, {"atoms": "Si3–O11", "group": "OH", "length_ang": 1.654, "bond_order": 0.71, "charge": -0.9, "hydrogen_bonds_accepted": 1}]}], "barrier": {"at_25_C_kJ_per_mol": {"ωB97M-V": 105.0, "PBE0-D3(BJ)": 112.5, "r²SCAN-D4": 94.7, "LC-ωPBE-D3(BJ)": 111.5, "CCSD(T)": 112.7, "ωB97M-V in C-PCM": 106.9}, "range_over_the_methods_kJ_per_mol": 18.0, "that_range_as_percent_of_ωB97M-V's_barrier": 17, "by_ωB97M-V_it_runs": "from intermediate 1 to saddle 2", "its_parts_by_ωB97M-V_kJ_per_mol": {"energy_in_a_vacuum": 175.4, "the_continuum": -71.6, "zero_point_energy": -4.6, "thermal_enthalpy": -3.0, "minus_T_times_entropy": 8.7}, "the_same_rise_by_the_structures'_B3LYP-D4_kJ_per_mol": 123.3}, "rates": [{"celsius": 25, "barrier_by_ωB97M-V_kJ_per_mol": 105.0, "log10_of_the_rate_per_second_with_1_mol_per_L_of_etchant": {"ωB97M-V": -5.6, "PBE0-D3(BJ)": -6.9, "r²SCAN-D4": -3.8, "LC-ωPBE-D3(BJ)": -6.7, "CCSD(T)": -7.0, "ωB97M-V in C-PCM": -5.9}, "log10_of_the_dilute_rate_constant_from_the_separate_reactants_by_ωB97M-V_L_per_mol_s": -3.5}, {"celsius": 80, "barrier_by_ωB97M-V_kJ_per_mol": 106.5, "log10_of_the_rate_per_second_with_1_mol_per_L_of_etchant": {"ωB97M-V": -2.9, "PBE0-D3(BJ)": -4.1, "r²SCAN-D4": -1.3, "LC-ωPBE-D3(BJ)": -4.8, "CCSD(T)": -5.1, "ωB97M-V in C-PCM": -3.1}}], "other_minima": [{"point": "intermediate 3", "what": "an adduct", "molecules": "SiCH₅O₂F₄⁻ + HF + 2 H₂O", "free_energy_at_25_C_kJ_per_mol": {"ωB97M-V": 1.9, "PBE0-D3(BJ)": 12.1, "r²SCAN-D4": -4.4, "LC-ωPBE-D3(BJ)": 9.6, "CCSD(T)": 12.2, "ωB97M-V in C-PCM": -3.3}, "energy_without_thermal_terms_by_ωB97M-V_kJ_per_mol": -84.5, "centre": "Si3", "centre's_charge": 1.88, "centre's_neighbours": [{"atoms": "Si3–C2", "group": "CH₂(O), which leaves", "length_ang": 1.932, "bond_order": 0.68, "charge": -0.48}, {"atoms": "Si3–F4", "group": "F", "length_ang": 1.696, "bond_order": 0.52, "charge": -0.65, "hydrogen_bonds_accepted": 0, "angle_from_the_leaving_atom": 95}, {"atoms": "Si3–F5", "group": "F", "length_ang": 1.765, "bond_order": 0.44, "charge": -0.62, "hydrogen_bonds_accepted": 2, "angle_from_the_leaving_atom": 91}, {"atoms": "Si3–F6", "group": "F", "length_ang": 1.692, "bond_order": 0.53, "charge": -0.64, "hydrogen_bonds_accepted": 0, "angle_from_the_leaving_atom": 173}, {"atoms": "Si3–F7", "group": "F", "length_ang": 1.699, "bond_order": 0.5, "charge": -0.65, "hydrogen_bonds_accepted": 0, "angle_from_the_leaving_atom": 90}, {"atoms": "Si3–O9", "group": "OH₂", "length_ang": 1.976, "bond_order": 0.35, "charge": -0.72, "hydrogen_bonds_accepted": 0, "angle_from_the_leaving_atom": 90}]}], "net_reaction": {"about": "That bond's reaction with the neutral reagent, between separate molecules in the continuum with no explicit water, each at 1 mol/L but for water, which is pure. Against eight measured equilibria, ωB97M-V's net reactions are 28 kJ/mol (109%) too favourable for the four in which HF replaces a borate's OH, and 6 (47%) off on average for the rest. Against the NBS tables (Wagman et al., J. Phys. Chem. Ref. Data 11, Suppl. 2, 1982), ωB97M-V in SMD hydrates a lone HF 14 kJ/mol (43%) too weakly, and a water 4 kJ/mol (16%) too strongly, which by itself makes the side with HF too high.", "smiles": "F + OC[Si](F)(F)F >> CO + F[Si](F)(F)F", "free_energy_at_25_C_kJ_per_mol": {"ωB97M-V": -121.8, "PBE0-D3(BJ)": -116.5, "r²SCAN-D4": -130.1, "LC-ωPBE-D3(BJ)": -115.6, "CCSD(T)": -128.4, "ωB97M-V in C-PCM": -125.8}, "energy_without_thermal_terms_by_ωB97M-V_kJ_per_mol": -121.4}, "other_saddles_or_held_points": {"about": "These are the structures' own B3LYP-D4 energies, with no thermal terms, above the reactants' complex. None is on the paths above.", "list": [{"between": ["intermediate 3", "intermediate 1"], "is_a_saddle": true, "energy_kJ_per_mol": -21.8, "changing_bonds_ang": ["Si–O 2.73", "F–H 1.06", "O–H 1.32"]}, {"between": ["the products' complex", "intermediate 1"], "is_a_saddle": true, "energy_kJ_per_mol": 99.2, "changing_bonds_ang": ["C–Si 2.20", "C–H 1.44", "Si–O 1.89", "O–H 1.20"]}]}, "starts_in_the_search": 7818, "series": ["SiF₃ bound to an organic group, in which what changes is the group that leaves", "SiF₃–CH₂OH with each etchant"], "structures_ang": {"the separate cluster": ["O -0.193 0.431 1.613", "C -0.489 0.531 0.222", "Si 0.555 -0.676 -0.704", "F 2.118 -0.425 -0.519", "F 0.308 -2.189 -0.265", "F 0.264 -0.604 -2.269", "H -0.731 1.080 2.092", "H -1.551 0.310 0.005", "H -0.282 1.542 -0.176"], "the reactants' complex": ["O 0.457 1.503 -0.622", "C 0.459 1.761 0.779", "Si 0.614 0.259 1.865", "F -0.135 0.478 3.260", "F 2.121 -0.075 2.279", "F 0.037 -1.084 1.232", "F -1.159 -2.250 -1.966", "F 1.110 -2.475 -1.827", "O -1.912 0.263 -1.314", "O 2.335 -0.357 -0.873", "O -2.814 0.328 1.286", "H 1.199 0.878 -0.839", "H -0.492 2.253 1.037", "H 1.264 2.466 1.060", "H -0.047 -2.364 -1.897", "H -1.055 0.719 -1.149", "H -1.660 -0.656 -1.559", "H 1.904 -1.166 -1.256", "H 3.081 -0.157 -1.457", "H -2.518 0.258 0.345", "H -2.788 -0.582 1.618"], "held point 1": ["O -1.517 0.946 -2.084", "C -1.381 1.118 -0.675", "Si -1.813 -0.438 0.233", "F -1.957 -0.262 1.813", "F -0.807 -1.654 -0.014", "F -3.232 -0.996 -0.255", "F 1.086 0.401 1.514", "F 0.219 2.408 2.342", "O 2.336 -0.127 -0.718", "O 0.942 -1.867 2.879", "O 0.688 -0.405 -2.852", "H -0.729 0.442 -2.415", "H -2.085 1.902 -0.348", "H -0.372 1.459 -0.390", "H 0.594 1.531 1.976", "H 3.004 0.562 -0.848", "H 1.867 0.116 0.124", "H 0.363 -2.440 2.356", "H 0.978 -1.021 2.367", "H 0.515 -1.356 -2.930", "H 1.301 -0.319 -2.074"], "intermediate 1": ["O -1.945 0.133 -0.325", "C -1.858 -0.410 1.005", "Si -0.495 0.249 2.130", "F -0.754 1.447 3.219", "F -0.893 -0.909 3.306", "F 1.046 -0.328 2.081", "F -0.034 1.464 0.978", "F 0.577 0.784 -3.277", "O 2.001 1.451 -0.933", "O -0.224 -1.079 -2.004", "O 2.033 -1.302 -0.482", "H -1.559 1.024 -0.313", "H -1.724 -1.499 0.903", "H -2.823 -0.270 1.527", "H 0.210 -0.042 -2.751", "H 1.288 1.544 -0.271", "H 1.536 1.387 -1.790", "H -0.900 -0.684 -1.389", "H 0.554 -1.293 -1.423", "H 2.188 -0.342 -0.648", "H 1.778 -1.325 0.455"], "saddle 1": ["O 0.273 0.362 1.830", "C -0.861 -0.494 1.553", "Si -0.548 -1.964 0.368", "F -0.436 -2.867 -1.027", "F -2.182 -2.385 0.480", "F 1.041 -1.355 -0.009", "F -1.299 -0.437 -1.270", "F 0.020 -3.123 1.410", "O -0.067 2.779 0.690", "O -0.073 1.537 -1.676", "O 2.332 0.334 -1.711", "H 1.016 0.028 1.300", "H -1.203 -0.922 2.512", "H -1.682 0.134 1.177", "H -0.738 0.487 -1.451", "H -0.088 2.076 -0.833", "H 2.566 -0.080 -2.556", "H -0.933 3.134 0.943", "H 0.034 1.934 1.205", "H 0.863 1.211 -1.771", "H 1.965 -0.390 -1.162"], "intermediate 2": ["O -1.612 -0.664 0.840", "C -0.508 -1.593 0.559", "Si 1.260 -0.985 1.089", "F 1.937 -2.448 0.501", "F 1.082 -1.632 2.678", "F 2.818 -0.436 1.532", "F 1.537 -0.213 -0.475", "F 0.606 0.557 1.681", "O -1.761 1.021 -1.029", "O -0.016 -0.017 -2.600", "O -0.255 2.654 0.281", "H -1.305 -0.077 1.551", "H -0.749 -2.542 1.067", "H -0.558 -1.790 -0.522", "H -1.215 1.769 -0.592", "H 0.641 -0.134 -1.869", "H 0.451 3.054 -0.250", "H -1.139 0.638 -1.749", "H -1.780 0.290 -0.277", "H 0.387 0.611 -3.219", "H 0.180 1.937 0.804"], "saddle 2": ["O -0.049 -0.671 1.996", "C -0.647 0.482 1.352", "Si -1.852 -0.099 -0.479", "F -1.259 1.183 -1.400", "F -2.846 -0.649 -1.716", "F -0.568 -1.097 -1.015", "F -2.320 -1.351 0.569", "F -3.060 0.906 0.141", "O 1.310 -0.215 -2.711", "O 1.262 1.017 -0.325", "O 2.582 -0.619 1.313", "H -0.561 -1.446 1.715", "H -1.633 0.675 1.795", "H -0.068 1.354 1.708", "H 3.099 -0.220 2.029", "H 0.989 0.302 -3.466", "H 1.925 0.494 0.211", "H 0.524 -0.693 -2.374", "H 0.195 0.759 0.218", "H 1.303 0.649 -1.253", "H 1.675 -0.762 1.689"], "the products' complex": ["O 1.586 -1.308 -0.433", "C 1.961 -2.586 0.098", "Si -2.175 -0.501 -0.472", "F -1.915 -2.128 -0.827", "F -2.195 -0.156 -2.073", "F -3.603 -0.882 0.230", "F -2.512 1.154 -0.155", "F 2.814 0.626 0.300", "O 0.447 1.786 1.316", "O -0.893 3.327 -0.575", "O -0.770 -0.451 0.400", "H 0.655 -1.083 -0.151", "H 1.288 -3.364 -0.293", "H 2.988 -2.798 -0.228", "H 2.325 -0.223 -0.015", "H 1.331 1.532 0.986", "H 0.110 2.457 0.679", "H -1.321 4.134 -0.250", "H -1.580 2.631 -0.509", "H -0.460 0.416 0.774", "H 1.920 -2.583 1.199"], "intermediate 3": ["O 0.259 -1.539 1.292", "C -0.259 -0.217 1.657", "Si -1.552 0.497 0.410", "F -2.910 -0.017 1.284", "F -1.522 -1.010 -0.509", "F -2.534 1.142 -0.807", "F -1.485 2.006 1.187", "F 2.606 -1.558 0.880", "O -0.095 1.116 -0.772", "O -0.418 -0.453 -2.966", "O 2.507 0.955 -0.197", "H -0.233 -1.819 0.496", "H 0.611 0.448 1.763", "H -0.716 -0.314 2.654", "H -1.030 -0.136 -3.648", "H 1.576 -1.575 1.056", "H -0.135 0.692 -1.668", "H -0.979 -0.931 -2.324", "H 2.667 0.075 0.207", "H 2.783 1.594 0.478", "H 0.858 1.045 -0.475"]}, "run_times": ["search by a learned potential (OrbMol-v2) plus a model of solvation, 2 runs (12 to 21 atoms): 333 to 2,177 s each on 16 vCPUs (AMD EPYC).", "convergence of saddles, with the descents to their ends, by B3LYP-D4 in C-PCM water, in PySCF, 6 runs (21 atoms): 410 to 896 s each on 8 vCPUs (AMD EPYC, Intel Xeon).", "relaxation of the lowest candidates by B3LYP-D4 in C-PCM water, in PySCF, 5 runs (21 atoms): 258 to 345 s each on 8 vCPUs (AMD EPYC, Intel Xeon).", "vibrations by B3LYP-D4 in C-PCM water, in PySCF, 8 runs (21 atoms): 304 to 602 s each on 16 vCPUs (AMD EPYC, Intel Xeon).", "def2-TZVPD single points in PySCF, in four functionals in SMD water, and in ωB97M-V also in C-PCM and a vacuum, 14 runs (2 to 21 atoms): 11 to 659 s each on 4 vCPUs (AMD EPYC, Intel Xeon).", "search by a learned potential (OrbMol-v2) plus a model of solvation, 4 runs (2 to 9 atoms): 11 to 34 s each on 4 vCPUs (AMD EPYC, Intel Xeon).", "relaxation of the lowest candidates by B3LYP-D4 in C-PCM water, in PySCF, 5 runs (2 to 12 atoms): 12 to 105 s each on 4 vCPUs (AMD EPYC, Intel Xeon).", "vibrations by B3LYP-D4 in C-PCM water, in PySCF, 5 runs (2 to 12 atoms): 7 to 189 s each on 4 vCPUs (AMD EPYC)."]}